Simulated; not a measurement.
{"formula": "SrI2", "space_group": "Pnma", "property": "relaxed structure and formation energy", "method": {"name": "r²SCAN+rVV10", "program": "our DFT code", "known_error": "On compounds with a large volume per atom in our tests, it missed measured formation enthalpies by 0.06 eV per atom and volumes by 1.7% on average. Its competing phases and elements may have used any of our builds. Put on one zero, their energies agreed within 0.13 meV per atom in nine of ten, but about one magnetic run in fifty ended in another state."}, "notes": ["A learned potential took the relaxation's first steps, and DFT finished it. No distortion of lower symmetry was looked for, except any that an order of spins or orbitals brings, so the crystal may be unstable against one.", "The values with spin–orbit coupling rest on a further run, with no atom moved. All the others leave it out. In our tests on six compounds, our DFT code and VASP differed by 0.01 eV per atom on average in the coupling's effect on the formation energy.", "The hull is built from a list of measured and predicted phases of these elements, in the same method. Most of those were relaxed by a learned potential and then loosely by DFT, which in a few left the potential's cell as it was.", "A label such as I1 counts that element's sites, in the structure's order.", "The gap of a halide in r²SCAN+rVV10 is typically 25 to 35% too narrow, by our tests.", "With spin–orbit coupling a gap in r²SCAN+rVV10 is usually too narrow, so it needn't be nearer the real one than the gap without."], "structure": {"cell": {"a": 12.339, "b": 4.886, "c": 8.42}, "sites": [["Sr", "4c", 0.1712, 0.25, 0.13], ["I", "4c", 0.3808, 0.25, 0.8816], ["I", "4c", 0.3931, 0.25, 0.3726]], "relaxed_in": "r²SCAN+rVV10", "before_relaxation": {"source": "a measured one from the Crystallography Open Database", "space_group": "Pnma", "cell": {"a": 12.328, "b": 4.92, "c": 8.384}, "sites": [["Sr", "4c", 0.17, 0.25, 0.13], ["I", "4c", 0.38, 0.25, 0.883], ["I", "4c", 0.392, 0.25, 0.377]]}}, "values": {"formation_energy_eV_per_atom": -1.944, "energy_above_hull_meV_per_atom": 0, "cohesive_energy_eV_per_atom": 3.56, "band_gap_eV": 4.13, "gap_is_direct": true, "least_direct_gap_eV": 4.13, "density_g_per_cm3": 4.47, "volume_Å3_per_atom": 42.3, "magnetic_order": "none", "formation_energy_with_spin_orbit_eV_per_atom": -1.926, "band_gap_with_spin_orbit_eV": 3.92, "least_direct_gap_with_spin_orbit_eV": 3.92, "dimensions_of_bonding": 3, "is_polar": false, "nearest_neighbours_Å": {"Sr–I": 3.3}, "neighbours": {"Sr": "7 I at 3.30 to 3.43 Å", "I1": "3 Sr (2 at 3.30 and 1 at 3.33 Å)", "I2": "4 Sr (2 at 3.36, 1 at 3.42 and 1 at 3.43 Å)"}, "lowest_mixture_of_other_formulas": [{"formula": "SrI3", "space_group": "P-1", "share_of_atoms": 0.889, "formation_energy_eV_per_atom": -1.406, "structure_is_from": "Alexandria"}, {"formula": "Sr", "share_of_atoms": 0.111}], "energy_above_that_mixture_meV_per_atom": -695}, "measured": ["Measured at an unlisted temperature: a = 12.328 Å, b = 4.920 Å and c = 8.384 Å (Liu and Eick, Journal of the Less-Common Metals 156, 237, 1989; COD 1530301). The relaxed volume is 0.2% smaller. In the measured cell, the relaxed fractional coordinates put every atom within 0.04 Å of its measured place.", "Measured on SrI2 (Pbca): cohesive energy 234.3 kcal/mol (298 K).", "Measured on SrI2 (Pbca): cohesive energy 3.23 eV per atom (heats of formation).", "Measured on SrI2 (Pbca): density 4.55 g/cm³.", "Measured on SrI2 (Pbca): density 4.5 g/cm³.", "Measured on SrI2 (Pbca): density 4549 kg/m³ (298 K).", "Measured on SrI2 (Pbca): formation enthalpy -562 kJ/mol (quoted from a thermochemical compilation).", "Measured on SrI2 (Pbca): formation enthalpy -1.959 eV/atom (298 K).", "Measured: volume 42.38 Å³/atom (diffraction)."], "notes_on_the_results": {"notes": ["Through its 7 I, Sr shares edges with 8 Sr, and corners with 2 Sr.", "The formation energy is relative to fcc Sr (ferromagnetic in r²SCAN+rVV10, unlike the real metal; the moments lower that metal by about 8 meV per Sr atom) and solid I₂.", "Another structure of this formula, a measured one (COD 1535466) in space group Pbca, lies 4 meV per atom above the crystal, which counts as a tie, and its volume is about 3% smaller.", "The relaxed crystal is itself among the listed phases, one from the Materials Project, and the Materials Project or the COD lists a sample in its space group.", "No moments survive from a start with parallel spins.", "The band gap is direct, at Γ."]}, "run_times": {"relaxation_and_ground_state": ["Our DFT code, r²SCAN+rVV10 single point, 2 runs (12 atoms): 8 s (12 k-points) and 31 s (24 k-points, spin-polarised) on 4 vCPUs (AMD EPYC).", "Our DFT code, r²SCAN+rVV10 relaxation, 2 runs (12 atoms): 8 s (24 k-points, 5 steps) and 12 s (96 k-points, 2 steps) on 16 vCPUs (AMD EPYC).", "Our DFT code, r²SCAN+rVV10 single point with band energies (12 atoms, 24 k-points, bands at 54 k-points): 15 s on 16 vCPUs (AMD EPYC).", "Our DFT code, r²SCAN+rVV10 single point with band energies (12 atoms, 24 k-points, bands at 4 k-points): 18 s on 4 vCPUs (AMD EPYC).", "Our DFT code, r²SCAN+rVV10+SOC single point with band energies, 2 runs (12 atoms, 12 k-points): 17 s (bands at 11 k-points) and 23 s (with a search for the band edges over many further k-points) on 16 vCPUs (AMD EPYC).", "Together these used 24 vCPU-minutes."]}}